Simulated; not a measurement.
{"formula": "Zn2SiO4", "space_group": "Pnma", "property": "point defect", "of": {"defect": "Zn vacancy"}, "method": {"name": "r²SCAN supercell at one k-point, searched from several starting structures in PBEsol, corrected for its size, and set against HSE06's band edges", "program": "VASP 6.6.1, with our DFT code for the band edges and the permittivity, and pydefect 0.10.1 for the correction", "known_error": "This sort of defect wasn't checked systematically, but donors' levels deeper than 0.1 eV were 0.4 eV from measured ones on average, and anion vacancies' 0.6 eV, and localised holes were up to 0.8 eV too deep; formation energies were 0.5 eV off for Schottky and Frenkel pairs, nearly all in halides, and a like calculation of neutral oxygen vacancies was 0.8 eV off."}, "notes": ["Charges from +4 to −2 were calculated, in a supercell of 112 atoms whose images lie 12.1 Å apart. There, at one mean-value k-point, away from Γ, VASP relaxed 55 defect structures with PBEsol, and then, with r²SCAN, the best at each charge that the defect held. A relaxation stops, often at its first step in the second functional, once it is predicted to gain under 4 meV more in the first or 8 meV in the second, and that gain is counted. One that runs out of steps may have up to 50 meV left. The size correction (after Kumagai and Oba) uses a static permittivity of 6.2 to 6.8 by axis.", "At a charge of 0 or above, the vacancy's holes can bond the anions around it in many ways. So further starting structures brought those anions together, or moved one towards the empty site. The most promising new structures, if any, were also relaxed in r²SCAN, and count where it finds them clearly lower. A still lower one isn't ruled out.", "The remaining notes are on the crystal's structure and ground state.", "The measured crystal that matches it was made under high pressure, and may be only metastable at normal pressure.", "A real form can lie above another if it is made at high pressure or temperature. DFT can also misrank two forms, as r²SCAN puts rutile above anatase, and hcp Co above bcc.", "The gap in r²SCAN is typically 20 to 30% too narrow, by our tests."], "caution": "Some of these results are doubtful; see the notes after them.", "values": {"host_band_gap_eV": 4.71, "stable_charges": null, "transition_levels": [{"charges": "0/-1", "above_valence_band_eV": null, "below_conduction_band_eV": null}, {"charges": "-1/-2", "above_valence_band_eV": 2.36, "below_conduction_band_eV": 2.34, "kind": "hole localised at the defect"}], "formation_energy_with_fermi_level_at_valence_band_top_eV": {"+2": 4.83, "0": null, "-1": 5.88, "-2": 8.24}, "formation_energy_with_fermi_level_in_mid_gap_eV": 3.53, "growth_for_these_energies": {"favours_the_defect": "most", "chemical_potentials_from_elements_at_0_K_eV": {"Zn": -2.24}, "in_equilibrium_with": ["O₂ gas at 1000 K and 1 bar", "solid SiO₂ from the Materials Project"]}, "opposite_growth": {"chemical_potentials_from_elements_at_0_K_eV": {"Zn": 0.0}, "in_equilibrium_with": ["elemental Zn"], "adds_to_formation_energy_eV": 2.24}, "unpaired_electrons": {"-1": 1, "-2": 0}, "capture_of_a_carrier": {"charge_before": -1, "captures": "electron", "zero_phonon_line_eV": 2.34, "relaxation_energy_eV": 1.19, "mean_phonon_energy_meV": 75, "huang_rhys_factor": 15.9, "classical_barrier_to_nonradiative_capture_eV": 0.28, "emission_peak_if_radiative_eV": 1.15, "emission_width_at_300_K_eV": 0.74}}, "structure": {"cell": {"a": 10.279, "b": 6.657, "c": 5.064}, "sites": [["Zn", "8d", 0.156, 0.0004, 0.1755], ["Si", "4c", 0.4079, 0.25, 0.1767], ["O", "4c", 0.0606, 0.25, 0.2383], ["O", "4c", 0.3878, 0.25, 0.8567], ["O", "8d", 0.1629, 0.5497, 0.795]], "relaxed_in": "r²SCAN", "starting_structure": "a measured one from the Crystallography Open Database"}, "ground_state": {"method": "r²SCAN", "program": "our DFT code", "energy_above_hull_meV_per_atom": 14, "magnetic_order": "none"}, "notes_on_the_results": {"notes": ["Aligned by the mean electrostatic potential, HSE06's valence-band top lies 0.92 eV below r²SCAN's, and its conduction-band bottom 0.41 eV above r²SCAN's, whose gap is 3.37 eV with the supercell's settings. Unless it is said below, a deep level stays put while those edges move, so its depth changes by that edge's shift.", "The level (0/−1) isn't given: a further hole may well be held like the one before it, but this method can't show how deeply. At the level (−1/−2) the hole is localised on a single O (one with 1 Si and 1 Zn neighbours). Its energy is taken from the orbital that it empties, in the distorted cell with that orbital filled, since r²SCAN would spread it out, and moves with the valence-band top from r²SCAN to HSE06.", "At a charge of −2, its 4 nearest O (at first 1.96 to 1.98 Å away) move by 0.1 to 0.3 Å outwards. At a charge of +2, one O atom nearby moves 2.4 Å, into the empty site, and then has 2 O at 1.50 Å. At a charge of −1 the defect has the localised hole. 77% of its orbital is on one O, with 11% on another O nearby. The first O's bond to Si, of 1.59 Å, lengthens by 0.07 Å, and its bond to Zn, of 1.89 Å, lengthens by 0.10 Å.", "At a charge of −1 the defect can capture an electron from the conduction-band bottom, which frees 2.34 eV. The atoms then move, by 3.1 amu^½ Å in mass-weighted distance, and give 1.19 eV to phonons, so the emission peaks at 1.15 eV. Of that relaxation, 0.33 eV is the correction for the cell's size, mostly for the ions' polarisation beyond it. The motion and its forces are only those within the cell. By the forces that set off that motion, the phonons' mean energy is 75 meV, and so the Huang–Rhys factor is 16. That makes the band 0.70 eV wide at half its height in the cold, and 0.74 eV at 300 K. The two states' parabolas cross 0.28 eV up, which is the classical barrier to capture without light. Any error in HSE06's gap passes into these energies. Stiff modes rule the phonons' mean energy, so the Huang–Rhys factor is a lower bound. In our tests in GaN, this method's emission peaks were 0.15 to 0.9 eV too low.", "These further numbers aren't settled. A state at a charge of 0 isn't counted, since this method can't put a further, loosely held hole on the same footing as the trapped first one. If it is counted, then by r²SCAN's own states, at +4, +3, +2, +1, 0, −1 and −2, without the trapped one, (+2/0) lies 0.06 eV above the valence-band top, and (0/−1) lies 1.34 eV above the valence-band top.", "By this method a hole also traps itself in the perfect crystal, by 0.57 eV, so no more than the rest of its depth binds it to the defect. Whether a charge more positive than 0 is stable isn't known, since that turns on an energy that this method can't give.", "These numbers aren't settled, and are only for information. The charges that came out stable are +2, −1 and −2. With the Fermi level at the valence-band top, the formation energy came out at 5.98 eV at a charge of +4, 5.53 eV at +3, 5.54 eV at +1 and 5.63 eV or less at 0. A bound isn't a run's energy, but that of the next charge with a weakly bound carrier added. Counted from the valence-band top, the runs put the level (+2/−1) at 0.35 eV.", "O₂ is taken as no richer than at 1000 K and 1 bar, and all else is at 0 K. With the Fermi level less than 0.58 eV below the conduction-band bottom its energy is below zero, so it would form until it had pushed the Fermi level back.", "Only the nearest neighbours are listed, so longer bonds may be left out. HSE06 often makes so wide a gap too narrow, by a few tenths of an eV or, in the widest, by over 2 eV, so levels may lie further from one edge or both than is given, and one just inside the true gap may be missed. The edges' error also passes into the formation energies of charged states, and of those with a shallow or localised carrier.", "The remaining notes are on the crystal's structure and ground state.", "The crystal lies 14 meV per atom above another structure of this formula, a measured one (COD 9007627) in space group R-3."]}, "run_times": {"this_property": ["Our DFT code, r²SCAN single point (28 atoms, 36 k-points): 15 s on 4 vCPUs (AMD EPYC).", "Our DFT code, HSE06 single point (28 atoms, 18 k-points): 49 s on 16 vCPUs (AMD EPYC).", "Our DFT code, r²SCAN single point with band energies (28 atoms, 64 k-points, bands at 4 k-points): 20 s on 4 vCPUs (AMD EPYC).", "Our DFT code, r²SCAN DFPT Γ-point phonons, permittivity and Born charges with their ground state (28 atoms, 36 k-points, further k-points of its own for the field's response): 82 s on 16 vCPUs (AMD EPYC).", "pydefect, finite-size charge corrections, 58 runs: 2 to 4 s each on 4 vCPUs, summing to 2.6 min.", "Its runs, timed or not, include those on the perfect crystal, and any on an element, but not those behind its hull of competing phases."]}}